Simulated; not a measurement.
{"formula": "Y4Si2O7S3", "space_group": "I4_1/amd", "property": "point defect", "of": {"defect": "Zr on Y's site", "site": ["Y", "16g", 0.1718, 0.4218, 0.875]}, "method": {"name": "r²SCAN supercell at one k-point, searched from several starting structures in PBEsol, corrected for its size, and set against HSE06's band edges", "program": "VASP 6.6.1, with our DFT code for the band edges and the permittivity, and pydefect 0.10.1 for the correction"}, "notes": ["Charges from +1 to −1 were calculated, in a supercell of 64 atoms whose images lie 10.7 Å apart. There, at one mean-value k-point, away from Γ, VASP relaxed twelve defect structures with PBEsol, and then, with r²SCAN, the best at each charge that the defect held. A relaxation stops, often at its first step in the second functional, once it is predicted to gain under 4 meV more in the first or 8 meV in the second, and that gain is counted. One that runs out of steps may have up to 50 meV left. The size correction (after Kumagai and Oba) uses a static permittivity of 16.4 to 19.5 by axis. Of two sites it is on the one that is lowest at a charge of +1, by 0.13 eV in PBEsol. Its other charges were started only there, and on another site its levels may differ.", "Where Zr has a partly filled d or f shell, its levels are less sure, since r²SCAN misplaces such a shell.", "The remaining notes are on the crystal's structure and ground state.", "The gap in r²SCAN is typically 20 to 30% too narrow, by our tests."], "caution": "Some of these results are doubtful; see the notes after them.", "structure": {"origin_choice": 2, "cell": {"a": 11.674, "c": 13.638}, "sites": [["Y", "16g", 0.1718, 0.4218, 0.875], ["Y", "16h", 0, 0.0136, 0.3409], ["Si", "16h", 0, 0.1249, 0.0961], ["O", "8e", 0, 0.25, 0.1482], ["O", "16h", 0, 0.0178, 0.1738], ["O", "32i", 0.1224, 0.1089, 0.0415], ["S", "4a", 0, 0.75, 0.125], ["S", "4b", 0, 0.25, 0.375], ["S", "16f", 0.3535, 0, 0]], "relaxed_in": "r²SCAN", "starting_structure": "a measured one from the Crystallography Open Database"}, "values": {"host_band_gap_eV": 3.53, "stable_charges": [1, 0], "further_charges_may_be_stable": true, "transition_levels": [{"charges": "+1/0", "above_valence_band_eV": null, "below_conduction_band_eV": null}], "formation_energy_with_fermi_level_at_valence_band_top_eV": {"+1": -0.99, "0": null, "-1": 5.0}, "formation_energy_with_fermi_level_in_mid_gap_eV": 0.77, "growth_for_these_energies": {"favours_the_defect": "most", "chemical_potentials_from_elements_at_0_K_eV": {"Zr": -2.25, "Y": -3.33}, "in_equilibrium_with": ["solid Y₂S₃ (structure by analogy)", "solid Y₂SiO₄S (structure by analogy)", "solid ZrSiO₄ from the Materials Project", "solid ZrSiS from the Materials Project"]}, "unpaired_electrons": {"+1": 0, "0": 1}}, "ground_state": {"method": "r²SCAN", "program": "our DFT code", "energy_above_hull_meV_per_atom": 0, "magnetic_order": "none"}, "notes_on_the_results": {"notes": ["Aligned by the mean electrostatic potential, HSE06's valence-band top lies 0.43 eV below r²SCAN's, and its conduction-band bottom 0.13 eV above r²SCAN's, whose gap is 2.97 eV with the supercell's settings. Unless it is said below, a deep level stays put while those edges move, so its depth changes by that edge's shift.", "It isn't known whether the defect can turn negative.", "At a charge of +1, it has 6 O at 2.26 to 2.48 Å and 3 S at 2.71 to 2.78 Å, where Y had 6 O at 2.37 to 2.53 Å and 3 S at 2.84 to 2.87 Å. At a charge of 0 the defect has the localised electron. 84% of its orbital is on one Zr. The Zr's 6 bonds to O, of 2.26 to 2.48 Å, change by between −0.16 and +0.60 Å, and its 3 bonds to S, of 2.71 to 2.78 Å, change by between −0.07 and +0.21 Å. The Zr moves 0.29 Å relative to those neighbours.", "At a charge of −1 it or the atoms near it can rearrange, but the best such structure that was found misses being stable by 0.15 eV where it comes nearest: it has 5 O at 2.16 to 2.51 Å and 2 S at 2.57 to 2.97 Å, where Y had 6 O at 2.37 to 2.53 Å and 3 S at 2.84 to 2.87 Å (of which 1 O is now 3.32 Å away and 1 S is now 3.28 Å away), and lies 0.6 Å off the site.", "The following capture's numbers are only for information, and aren't settled, since the energy of one of its two charges isn't. At a charge of 0 the defect can capture a hole from the valence-band top, which frees 2.32 eV. The atoms then move, by 5.4 amu^½ Å in mass-weighted distance, and give 0.81 eV to phonons, so the emission peaks at 1.51 eV. Of that relaxation, 0.33 eV is the correction for the cell's size, mostly for the ions' polarisation beyond it. The motion and its forces are only those within the cell. By the forces that set off that motion, the phonons' mean energy is 54 meV, and so the Huang–Rhys factor is 15. That makes the band 0.49 eV wide at half its height in the cold, and 0.56 eV at 300 K. The two states' parabolas cross 0.70 eV up, which is the classical barrier to capture without light. Any error in HSE06's gap passes into these energies.", "At a charge of 0 the electron settles deeply on Zr, whose empty d levels r²SCAN may put far too low, so that charge's energy and levels aren't settled.", "These numbers aren't settled, and are only for information. With the Fermi level at the valence-band top, the formation energy came out at 1.32 eV at a charge of 0. A localised carrier's energy is from an orbital of the distorted cell without it, and moves with its band edge from r²SCAN to HSE06. Counted from the valence-band top, the runs put the level (+1/0) at 2.31 eV.", "O₂ is taken as no richer than at 1000 K and 1 bar, and all else is at 0 K. With the Fermi level less than 0.99 eV above the valence-band top its energy is below zero, so it would form until it had pushed the Fermi level back.", "Only the nearest neighbours are listed, so longer bonds may be left out. HSE06 often makes so wide a gap too narrow, by a few tenths of an eV or, in the widest, by over 2 eV, so levels may lie further from one edge or both than is given, and one just inside the true gap may be missed. The edges' error also passes into the formation energies of charged states, and of those with a shallow or localised carrier."], "on_the_method": {"known_error": "Twenty donors' levels were 0.15 eV from measured ones on average, but the seven deeper than 0.1 eV were 0.4 off and the worst 1.4; formation energies were 0.5 eV off for Schottky and Frenkel pairs, nearly all in halides, and a like calculation of neutral oxygen vacancies was 0.8 eV off."}}, "run_times": {"this_property": ["Our DFT code, r²SCAN single point (64 atoms, 16 k-points): 24 s on 4 vCPUs (Intel Xeon 6975P-C).", "Our DFT code, HSE06 single point with band energies (64 atoms, 16 k-points, bands at 1 k-point): 4.5 min on 32 vCPUs (AMD EPYC).", "Our DFT code, r²SCAN single point with band energies (64 atoms, 3×3×3 k-mesh, bands at 4 k-points): 14 s on 16 vCPUs (AMD EPYC).", "Our DFT code, r²SCAN DFPT Γ-point phonons, permittivity and Born charges with their ground state (64 atoms, 16 k-points, further k-points of its own for the field's response): 3.7 min on 16 vCPUs (AMD EPYC).", "pydefect, finite-size charge corrections, 15 runs: 2 to 3 s each on 4 vCPUs, summing to 33 s.", "Its runs, timed or not, include those on the perfect crystal, and any on an element, but not those behind its hull of competing phases."]}}